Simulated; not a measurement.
{"formula": "Fe5Pt6Ge", "space_group": "Immm", "property": "magnetocrystalline anisotropy and orbital moments", "method": {"name": "r²SCAN with spin–orbit coupling, in the projected form, by second variation, summed by tetrahedra", "program": "dft", "known_error": "On 20 ferromagnetic metals in our tests, given their measured structures and orders, it had the measured easy direction for 16 and the anisotropy constant within a factor of two for 10, but another order can reverse its sign. r²SCAN has no unique form for spins that can tilt. On 60 random magnets with small cells, in the DFT code but with smearing, older PAW data and coarser k-meshes, the spin–orbit part in its multicollinear form, which we trust less, differed from the projected form's by a median of 21%, and had the other sign for 6. In the projected form, second variation came within 10% of self-consistent runs for 56 of the 58 of those that had both."}, "notes": ["The anisotropy field is 2K/M, the magnetic hardness is √(K/μ₀M²), and the bound on the energy product is for a coercivity as large as that field.", "With so heavy an element, second variation can be a third off a self-consistent result.", "The anisotropy is for 0 K, and includes the dipolar energy. We haven't tested the orbital moments against measurements.", "An element's sites are numbered as they come in the structure.", "The remaining notes are on the crystal's structure and ground state.", "r²SCAN puts the magnetic metals Cr, Fe and Co too low in energy beside many of their compounds, so one that has been made can seem unstable, most of all where that element is among its competing phases.", "r²SCAN can give a metal moments that are too large, or that the real one lacks, and can choose the wrong order."], "values": {"anisotropy_constant_MJ_per_m3": 1.3, "anisotropy_energy_meV_per_magnetic_atom": 0.27, "easy_axis": "a", "hard_axis": "c", "direction_is_clear_of_the_k_point_error": true, "anisotropy_field_T": 2.7, "magnetic_hardness_parameter": 1.04, "bound_on_the_energy_product_kJ_per_m3": 301, "spin_magnetisation_T": 1.23, "orbital_moments_μB": {"spins along a": {"Fe1": 0.056, "Fe2": 0.077, "Fe3": 0.052, "Pt1": 0.059, "Pt2": 0.065, "Ge": -0.008}, "spins along b": {"Fe1": 0.071, "Fe2": 0.072, "Fe3": 0.064, "Pt1": 0.054, "Pt2": 0.062, "Ge": -0.006}}}, "structure": {"cell": {"a": 3.889, "b": 7.432, "c": 11.701}, "sites": [["Fe", "2a", 0, 0, 0], ["Fe", "4i", 0, 0, 0.3164], ["Fe", "4j", 0.5, 0, 0.16], ["Pt", "4h", 0, 0.2408, 0.5], ["Pt", "8l", 0, 0.2565, 0.167], ["Ge", "2d", 0.5, 0, 0.5]], "relaxed_in": "r²SCAN", "starting_structure": "a calculated one from the Alexandria database"}, "ground_state": {"method": "r²SCAN", "program": "dft", "energy_above_hull_meV_per_atom": 36, "magnetic_order": "ferromagnetic"}, "notes_on_the_results": {"notes": ["Spin–orbit coupling is added to the collinear state by second variation. In r²SCAN the spin moments within atomic spheres are Fe1 3.31, Fe2 3.28, Fe3 3.27, Pt1 0.30, Pt2 0.35 μB. The magnetic atoms are taken to be those of Fe1, Fe2 and Fe3.", "The easiest direction is a. Spins along b cost 0.275 meV per magnetic atom more, and along c, the hardest, 0.541. The barrier between the first two is K = 1.30 MJ/m³, to within about 0.08 from the k-points and how they are summed.", "In meV per magnetic atom, the energy along b less that along a is made of +0.227 from spin–orbit coupling in second variation with smearing, +0.003 from removing the smearing and +0.045 from the dipolar fields between the atoms (without a sample's shape). Half the change in each element's spin–orbit energy is Fe +0.134, Pt +0.292, Ge −0.048. That splits what two elements cause together equally between them, and would add up to the first part if second order were exact. Here the shares add up to +0.378, which is far from it, so they are at best a rough guide to which element causes the anisotropy.", "Orbital moments are means over a site's atoms, projected on orthogonalised (Löwdin) atomic orbitals, in second variation, and positive where parallel to the atom's spin.", "The dipolar part is summed over the spin density of the run without spin–orbit coupling. It leaves out each atom's field on itself, taking an atom to be all the points that lie nearest to it. With touching spheres as the atoms, it would be +0.044 meV per magnetic atom, in place of +0.045.", "In its projected form, r²SCAN sees the spin density only along the direction that is being tested, so a tilt of the spins away from that direction has no exchange field.", "The finest k-mesh has 10,125 points. The directions' energies are summed on it by tetrahedra, which have no smearing but converge more slowly with the k-mesh. The density, the spin and orbital moments and the elements' shares have a Gaussian smearing of 0.1 eV. The PAW data and the cutoff, of 627 eV, are the defaults of the DFT code."]}, "run_times": {"this_property": ["r²SCAN single point (12 atoms, 375 k-points, spin-polarised): 43 s on 8 vCPUs (Intel Xeon).", "NumPy and SciPy, dipolar sum over the spin density: 4 s on 8 vCPUs (Intel Xeon).", "r²SCAN single point with force-theorem magnetic anisotropy, continued from the converged state, 2 runs (12 atoms, 375 k-points, spin-polarised): 5.2 min (3,000-point k-mesh for the non-self-consistent bands) and 14 min (10,125-point k-mesh for the non-self-consistent bands) on 8 vCPUs (Intel Xeon).", "Together these used 2.7 vCPU-hours."]}}